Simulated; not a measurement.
{"reaction": "[Ta(C₂H₃O₂)₂(OH)₃] + H₂O ⇌ [TaO(C₂H₃O₂)₂(OH)₂(H₂O)]⁻ + H⁺", "what": "Loss of a proton from Ta(V) with 2 × acetate, at a net charge of 0", "ligand": {"name": "acetate", "as_a_neutral_molecule": "C₂H₄O₂", "SMILES_without_its_movable_protons,_and_with_its_donors_numbered": "[O-:1]C(C)=[O:2]"}, "about": "An equilibrium in water at 25 °C and infinite dilution, of the sort that decides what wet etches, cleans and polishes dissolve and keep in solution. A complex here has one central atom, and is given in its lowest form found, with whatever number of bound waters that has. Ions and ligands are crossed to fill series, so many of these species would really precipitate, polymerise or react further, or form too slowly to be seen, and none of that is considered.", "series": ["Loss of a proton from M(V) with 2 × acetate, at a net charge of 0", "Loss of a proton from Ta(V) with 2 × L, at a net charge of 0", "Loss of a proton from Ta(V) with n × acetate, at a net charge of 0", "Loss of a proton from Ta(V) with 2 × acetate, at a net charge of q"], "method": {"solvent": "There are two models of the water, both inside a continuum. The fuller one gives each solute 12 explicit outer waters, beyond any that are bound to its centre. The other has no outer waters. The continuum has no hydrogen bonds, and hydrates small or highly charged ions too weakly, so without outer waters a reaction that neutralises charge is often too favourable by many powers of ten.", "structures": "The learned potential OrbMol-v2, with a cheap continuum and corrections from DFT, searched the number of bound waters, the donors, the protons' places, the shape and the conformation. The lowest forms were then relaxed in B3LYP-D4 by PySCF, in C-PCM water with SMD's radii, with def2-SVP on H to F, def2-TZVP on heavier atoms (less the main groups' f functions), and diffuse functions on N, chalcogens and halogens. They were ranked by their free energy in ωB97M-V, the main method, less 8 kJ/mol for each bound water, which is our estimate of its gain from outer waters. The lowest was given outer waters, as were any close second and any likely form with one or two more bound waters, which may last only among outer ones. The lowest of those was then taken, by that method and the potential's vibrations, or by DFT's own where those were in doubt. It's used in every method. The model with no outer waters uses the form from which that cluster was begun, which needn't be its own lowest. Except under its clusters, a species is described below as it is with no outer waters.", "outer_waters": "The learned potential searched about 250 arrangements of the outer waters on that form, and B3LYP-D4 relaxed the whole of the likeliest cluster in which the solute keeps its protons and ligands. Its vibrations are from one-sided differences of DFT's forces, less the potential's estimate of their anharmonic error. A solute X has the chemical potential of X(H₂O)₁₂, less that of (H₂O)₁₂ at a twelfth of the liquid's concentration. One minimum so stands for the liquid's many arrangements. Bound waters may come off as it relaxes, which leaves more than 12 outer ones, and those further ones are subtracted at water's own chemical potential. The solute's conformation isn't searched again among the waters, so it may keep an inner hydrogen bond that they would really open. A free ligand, or an ion with only water's ligands, usually has the mean of two or three independent searches. Any CCSD(T) value with outer waters is ωB97M-V's, plus what CCSD(T) changes in the reaction without them, in which each proton is for this counted as H₃O⁺ less H₂O. There is none if a species has another form among the waters.", "free_energies": "All methods share the terms for nuclear motion: a rigid rotor with B3LYP-D4's unscaled harmonic vibrations, from differences of its forces, with Grimme's free-rotor entropy for modes under about 100 cm⁻¹. Small imaginary wavenumbers, which waters' nearly free turns often give, count as real. The terms include the spin's multiplicity and the symmetry number, which for a complex and its clusters is that of its donors on the nearest ideal polyhedron, halved if it's chiral and its ligand isn't. A linear complex has the whole molecule's, if that is larger. Other forms, conformers and orbital degeneracy aren't counted. Solutes are at 1 mol/L, and water is the pure liquid.", "stand_ins": "So it searched again, with a closed-shell element standing in for the centre, for the outer waters of [Ta(C₂H₃O₂)₂(OH)₃], and for the forms and outer waters of [TaO(C₂H₃O₂)₂(OH)₂(H₂O)]⁻. DFT relaxed both results with the real element, and the second was taken if it was clearly lower or a new form.", "energies": "Final energies are single points by PySCF, in the def2-TZVPD basis with density fitting, in SMD's continuum of water at 25 °C, with SMD18's radii for Br and I and at least 2 Å for each metal. Elements past Kr have def2's scalar-relativistic core potentials, and there is no other relativity, no spin–orbit coupling and no counterpoise correction. The second continuum is C-PCM, with 1.2 times the van der Waals radii (1.32 Å for H, and at least 2.4 Å for metals) and no surface tensions. The values in a vacuum are on the same structures. There most ions with two or more negative charges don't bind their last electrons, which only the basis holds in. CCSD(T) is a composite estimate of its basis limit in a vacuum, with ωB97M-V's solvation energy added: Hartree–Fock in quadruple zeta, MP2's correlation extrapolated from triple and quadruple zeta (both by PySCF), and Psi4's DLPNO-CCSD(T) less its local MP2 in triple zeta, with its normal cut-offs, but for a tight one on pairs and looser ones on triples. The bases are jun-cc-pV(n+d)Z for H, B to F and Al to Cl, cc-pwCVnZ for the d block, and aug-cc-pwCVnZ less its highest diffuse shell for the heavier p block, with core potentials from Cu on. The d block's outer cores and the heavier p block's d shells are correlated, and other cores are frozen. On 14 small reactions of ours, the local approximation was 0.014 eV (0.6% of their mean size) from canonical CCSD(T) on average, and at most 0.04 eV (3%), and bound every complex a little too weakly. The local approximation can err more for a metal's oxo ions than for other species. On seven such reactions it was within 0.04 eV of canonical CCSD(T) for four, and off by 1.0, 2.2 and 2.3 powers of ten for the rest, the last being for HMnO₄'s pKa with no outer waters, which it puts at −2.0 against the canonical −4.3 (about 50% off).", "water": "With outer waters, a water molecule's chemical potential is the step from (H₂O)₁₂ to (H₂O)₁₃, by the means of about 16 searches of each. Without them, it's that of one molecule in the continuum, at 55.34 mol/L.", "protons": "With outer waters, the proton's chemical potential is calculated, as the step from (H₂O)₁₂ to H⁺(H₂O)₁₂. Without them it isn't calculated: its hydration free energy is −1112.5 kJ/mol, which Tissandier and colleagues derived from measurements (as given by Kelly, Cramer and Truhlar, J. Phys. Chem. B 111, 408).", "properties": "Charges, spins and Wiberg's bond orders are of ωB97M-V's orbitals in SMD, in intrinsic atomic orbitals that are built on the free atoms' Hartree–Fock orbitals. The frontier levels are that calculation's too, where the lowest empty one is often a diffuse state, and the dipole is about the centre of mass.", "tests": "Of 464 species that were searched again with twice the starts, 13 came out over 14 kJ/mol lower with outer waters, which is 2.5 powers of ten in a constant, and 13 as much higher. The largest fall was 25 kJ/mol. Of 925 searches of outer waters on ions that had several, 1 ended over 25 kJ/mol above their middle one, or the lower of two. Such a stray is left out, but wouldn't be noticed in a complex with a ligand, which nearly always has only one. In 189 reactions with no outer waters, ωB97M-V/def2-QZVPPD was 2.9 kJ/mol from the main method on average (4.2% of their free energies' mean size). In 189 reactions with no outer waters, ωB97M-V by Psi4 was 0.9 kJ/mol from the main method on average (1.3% of their free energies' mean size).", "runs": "The runs below include those on rival forms, whose warnings needn't apply to the forms that are used."}, "results": [{"model": "with 12 outer waters", "equation": "[Ta(C₂H₃O₂)₂(OH)₃] + H₂O ⇌ [TaO(C₂H₃O₂)₂(OH)₂(H₂O)]⁻ + H⁺", "known_error": "Against 183 pKa values of complexes and oxoacids that were measured, or follow from measured constants, ωB97M-V's values with 12 outer waters were 1.6 powers of ten off on average (26% of their mean size), with a mean error of −0.3. The other methods' average misses were: PBE0-D3(BJ) 2.2, r²SCAN-D4 2.6, CCSD(T) 2.1 (on 81). Between like-charged cases that differ only in the ion or the ligand, the 1548 changes were off by 55% of their measured mean size, and 90% of the 1221 of a power of ten or more had the right sign. Within one oxidation state, the 563 changes were off by 80% of their measured mean size, and 85% of the 362 of a power of ten or more had the right sign. The check of ωB97M-V, whose marks were 2 powers of ten, 50% and 85%, was missed. For the 50 with this case's charges, the mean error was −1.0, with a standard deviation of 2.2. Too few have this ion or this ligand to give an error for those.", "scatter": "Independent searches of one solute's outer waters scatter by about 6 kJ/mol, which here is a standard deviation of about 1.4 in the value.", "pKa": {"ωB97M-V": 2.0, "PBE0-D3(BJ)": 0.4, "r²SCAN-D4": 0.0, "CCSD(T)": -0.4}, "agreement": "The 4 methods differ in sign, and span 2.4, or 120% of ωB97M-V's value. They share the structures and the model of the water, whose errors aren't in that spread."}, {"model": "with no outer waters", "equation": "[Ta(C₂H₃O₂)₂(OH)₃] + H₂O ⇌ [TaO(C₂H₃O₂)₂(OH)₂(H₂O)]⁻ + H⁺", "known_error": "Against 184 pKa values of complexes and oxoacids that were measured, or follow from measured constants, ωB97M-V's values with no outer waters were 3.7 powers of ten off on average (61% of their mean size), with a mean error of −1.6. The other methods' average misses were: PBE0-D3(BJ) 3.7, r²SCAN-D4 3.6, LC-ωPBE-D3(BJ) 3.8, CCSD(T) 4.3 (on 98). Between like-charged cases that differ only in the ion or the ligand, the 1583 changes were off by 91% of their measured mean size, and 87% of the 1256 of a power of ten or more had the right sign. Within one oxidation state, the 564 changes were off by 118% of their measured mean size, and 85% of the 363 of a power of ten or more had the right sign. The check of ωB97M-V, whose marks were 2 powers of ten, 50% and 85%, was missed. For the 51 with this case's charges, the mean error was −1.4, with a standard deviation of 3.9. Too few have this ion or this ligand to give an error for those.", "pKa": {"ωB97M-V": 3.6, "PBE0-D3(BJ)": 4.6, "r²SCAN-D4": 4.6, "LC-ωPBE-D3(BJ)": 6.1, "CCSD(T)": 2.9}, "agreement": "The 5 methods agree in sign, and span 3.2, or 89% of ωB97M-V's value. They share the structures and the model of the water, whose errors aren't in that spread.", "in_another_continuum": {"ωB97M-V in C-PCM": 4.3}}], "free_energy's_parts_kJ_per_mol": {"ωB97M-V energy in a vacuum": 1318.1, "ωB97M-V SMD solvation": -168.7, "the protons' cited hydration": -1112.5, "B3LYP-D4 nuclear motion, with spin and symmetry": -16.5, "total with no outer waters": 20.4, "ωB97M-V change to the model with outer waters": -9.1, "total with 12 outer waters": 11.4}, "species": [{"species": "[Ta(C₂H₃O₂)₂(OH)₃]", "spin": "singlet", "coordination_number": 7, "shape": "distorted pentagonal bipyramidal", "opposite_each_other": ["OH and OH", "carboxyl O of C₂H₃O₂ and carboxyl O of C₂H₃O₂"], "bonds_to_the_centre": [{"donor": "carboxyl O of C₂H₃O₂", "B3LYP-D4_lengths_Å": [2.183, 2.184, 2.217, 2.247], "ωB97M-V_bond_orders": [0.43, 0.42, 0.38, 0.36]}, {"donor": "OH", "B3LYP-D4_lengths_Å": [1.922, 1.928, 1.928], "ωB97M-V_bond_orders": [0.94, 0.92, 0.92]}], "ωB97M-V_charges_e": {"Ta": 2.0, "C₂H₃O₂, on average": -0.44, "OH, on average": -0.37}, "most_positive_proton": {"on": "O", "ωB97M-V_charge_e": 0.419, "B3LYP-D4_bond_length_Å": 0.968}, "ωB97M-V_levels_eV": {"highest filled": -11.256, "lowest empty": 0.699}, "ωB97M-V_dipole_D": 5.01, "ωB97M-V_SMD_solvation_energy_kJ_per_mol": -76.2, "CCSD_T1_diagnostic": 0.0186, "B3LYP-D4_zero_point_energy_kJ_per_mol": 369.9, "symmetry_number": 2, "searched": {"relaxations by the learned potential": 220, "constitutions ranked by DFT": 32, "forms that DFT began to relax": 9}, "other_forms": [{"form": "[Ta(C₂H₃O₂)(C₂H₄O₂)(OH)₄]", "spin": "singlet", "shape": "octahedral", "donors": {"carboxyl O of C₂H₄O₂": 1, "carboxyl O of C₂H₃O₂": 1, "OH": 4}, "the_ligands'_movable_protons_are_on": {"carboxyl O": 1}, "free_energy_above_it_with_no_outer_waters_kJ_per_mol": {"ωB97M-V": 18.4, "PBE0-D3(BJ)": 8.6, "r²SCAN-D4": 11.8, "LC-ωPBE-D3(BJ)": 16.6}}], "B3LYP-D4_harmonic_wavenumbers_cm⁻¹": "19 38 74 78 105 134 136 159 189 203 212 235 244 260 261 272 292 300 394 411 484 488 492 509 599 606 613 618 666 686 714 741 982 989 1010 1012 1050 1052 1344 1344 1387 1391 1414 1415 1489 1495 1544 1550 3048 3049 3133 3133 3179 3180 3787 3815 3818", "B3LYP-D4_atoms_Å": "Ta 0.000 0.000 0.000; O 1.073 1.173 -1.496; C 0.683 0.446 -2.477; C 1.114 0.712 -3.873; O -0.077 -0.521 -2.154; H 2.175 0.422 -3.964; H 1.044 1.788 -4.085; H 0.515 0.131 -4.585; O -0.796 -0.722 1.901; C -1.436 -1.705 1.381; C -2.217 -2.656 2.215; O -1.335 -1.804 0.119; H -2.826 -3.319 1.588; H -2.847 -2.096 2.921; H -1.507 -3.256 2.808; O 1.394 -1.332 0.026; O 0.776 1.293 1.191; O -1.657 0.900 -0.405; H 1.422 -2.184 -0.435; H 1.339 2.009 0.858; H -2.379 0.601 -0.976", "forms_compared_with_outer_waters": {"about": "Each is from its own search, and as DFT left it. Their free energies are by ωB97M-V and the learned potential's vibrations, and are unsure by about 10 kJ/mol. ", "forms": [{"form": "[Ta(C₂H₃O₂)₂(OH)₃]", "spin": "singlet", "shape": "pentagonal bipyramidal", "donors": {"carboxyl O of C₂H₃O₂": 4, "OH": 3}, "free_energy_kJ_per_mol": 0}, {"form": "[Ta(C₂H₃O₂)(C₂H₄O₂)(OH)₄]", "spin": "singlet", "shape": "octahedral", "donors": {"carboxyl O of C₂H₄O₂": 1, "carboxyl O of C₂H₃O₂": 1, "OH": 4}, "the_ligands'_movable_protons_are_on": {"carboxyl O": 1}, "free_energy_kJ_per_mol": 3}]}, "its_clusters_with_outer_waters": [{"hydrogen_bonds_given_to_the_outer_waters": 3, "hydrogen_bonds_taken_from_them": 6, "ωB97M-V_charge_on_them_e": -0.02, "B3LYP-D4_bonds_to_the_centre_Å": {"carboxyl O of C₂H₃O₂": [2.187, 2.2, 2.265, 2.271], "OH": [1.881, 1.919, 1.94]}, "ωB97M-V_chemical_potential_less_that_with_no_outer_waters_kJ_per_mol": -3.3}], "the_first_cluster's_B3LYP-D4_atoms_Å": "Ta 0.000 0.000 0.000; O 0.937 1.136 -1.634; C 0.644 0.292 -2.551; C 1.094 0.474 -3.954; O -0.025 -0.709 -2.151; H 2.166 0.219 -3.994; H 0.989 1.528 -4.246; H 0.541 -0.185 -4.632; O -0.735 -0.765 1.913; C -1.252 -1.832 1.429; C -1.912 -2.850 2.287; O -1.126 -1.965 0.171; H -2.624 -3.445 1.703; H -2.402 -2.370 3.145; H -1.125 -3.521 2.672; O 1.548 -1.166 0.085; O 0.643 1.403 1.076; O -1.705 0.720 -0.509; H 1.724 -2.054 -0.325; H 0.836 2.354 0.799; H -2.384 0.350 -1.145; O -1.904 -4.442 -3.478; H -1.832 -5.375 -3.226; H -0.985 -4.082 -3.405; O 2.969 -1.213 2.498; H 2.462 -1.173 1.657; H 3.842 -0.864 2.267; O 2.222 -3.483 -1.095; H 3.051 -3.147 -1.538; H 2.487 -4.230 -0.539; O 3.982 0.001 -0.868; H 3.837 0.935 -1.117; H 3.123 -0.293 -0.498; O -3.505 -0.304 -2.177; H -3.246 -0.147 -3.097; H -3.407 -1.285 -2.041; O 2.778 -2.562 -4.766; H 2.600 -1.758 -5.276; H 1.924 -2.773 -4.317; O -3.146 -2.914 -1.536; H -2.730 -3.482 -2.229; H -2.424 -2.720 -0.904; O 1.049 3.859 0.234; H 0.239 3.847 -0.331; H 1.800 3.715 -0.377; O 3.115 2.753 -1.451; H 3.419 3.182 -2.265; H 2.321 2.233 -1.708; O 4.247 -2.304 -2.418; H 3.789 -2.263 -3.289; H 4.184 -1.404 -2.024; O -1.368 3.495 -1.077; H -1.512 2.536 -0.915; H -1.354 3.584 -2.042; O 0.529 -3.208 -3.246; H 0.223 -2.319 -2.964; H 1.070 -3.503 -2.477"}, {"species": "[TaO(C₂H₃O₂)₂(OH)₂(H₂O)]⁻", "spin": "singlet", "coordination_number": 6, "shape": "distorted octahedral", "opposite_each_other": ["H₂O and OH", "O and carboxyl O of C₂H₃O₂", "OH and carboxyl O of C₂H₃O₂"], "bonds_to_the_centre": [{"donor": "carboxyl O of C₂H₃O₂", "B3LYP-D4_lengths_Å": [2.109, 2.262], "ωB97M-V_bond_orders": [0.48, 0.3]}, {"donor": "O", "B3LYP-D4_lengths_Å": [1.774], "ωB97M-V_bond_orders": [1.7]}, {"donor": "OH", "B3LYP-D4_lengths_Å": [1.959, 1.965], "ωB97M-V_bond_orders": [0.84, 0.83]}, {"donor": "H₂O", "B3LYP-D4_lengths_Å": [2.205], "ωB97M-V_bond_orders": [0.38]}], "ωB97M-V_charges_e": {"Ta": 1.88, "C₂H₃O₂, on average": -0.61, "OH, on average": -0.44, "H₂O": 0.03, "O": -0.81}, "most_positive_proton": {"on": "O", "ωB97M-V_charge_e": 0.403, "B3LYP-D4_bond_length_Å": 0.969}, "ωB97M-V_levels_eV": {"highest filled": -10.306, "lowest empty": 0.843}, "ωB97M-V_dipole_D": 10.1, "ωB97M-V_SMD_solvation_energy_kJ_per_mol": -275.7, "CCSD_T1_diagnostic": 0.0184, "B3LYP-D4_zero_point_energy_kJ_per_mol": 407.5, "symmetry_number": 0.5, "searched": {"relaxations by the learned potential": 440, "constitutions ranked by DFT": 41, "forms that DFT began to relax": 18}, "other_forms": [{"form": "[Ta(C₂H₃O₂)₂(OH)₄]⁻", "spin": "singlet", "shape": "octahedral", "donors": {"carboxyl O of C₂H₃O₂": 2, "OH": 4}, "free_energy_above_it_with_no_outer_waters_kJ_per_mol": {"ωB97M-V": -2.3, "PBE0-D3(BJ)": 1.1, "r²SCAN-D4": -1.7, "LC-ωPBE-D3(BJ)": -1.9}}, {"form": "[TaO(C₂H₃O₂)₂(OH)₂]⁻", "spin": "singlet", "shape": "pentagonal bipyramidal", "donors": {"carboxyl O of C₂H₃O₂": 4, "O": 1, "OH": 2}, "free_energy_above_it_with_no_outer_waters_kJ_per_mol": {"ωB97M-V": -1.5, "PBE0-D3(BJ)": 8.1, "r²SCAN-D4": 4.8, "LC-ωPBE-D3(BJ)": 1.5}}], "B3LYP-D4_harmonic_wavenumbers_cm⁻¹": "30 40 50 68 78 92 95 127 151 163 174 179 195 203 234 240 259 282 292 329 343 390 502 522 555 592 611 618 651 658 665 674 763 872 936 940 1023 1024 1042 1047 1048 1112 1334 1342 1405 1405 1415 1423 1425 1449 1556 1599 1635 2887 3044 3046 3103 3124 3127 3163 3169 3800 3806", "B3LYP-D4_atoms_Å": "Ta 0.000 0.000 0.000; O 0.037 3.089 -1.814; C -0.297 3.128 -0.614; C -0.713 4.416 0.047; O -0.306 2.081 0.146; H -0.696 5.251 -0.664; H -0.033 4.625 0.887; H -1.725 4.299 0.466; O 2.046 0.613 0.746; C 3.188 0.830 0.207; C 4.335 1.123 1.143; O 3.374 0.808 -1.037; H 4.099 2.023 1.733; H 5.273 1.275 0.596; H 4.447 0.289 1.853; O -0.469 -0.210 1.891; O 0.858 -1.735 -0.336; O 0.935 0.628 -1.896; O -1.569 -0.363 -0.744; H 0.215 -0.078 2.565; H 1.793 -1.841 -0.103; H 0.634 1.568 -2.074; H 1.931 0.688 -1.718", "forms_compared_with_outer_waters": {"about": "Each is from its own search, and as DFT left it. Their free energies are by ωB97M-V and the learned potential's vibrations, and are unsure by about 10 kJ/mol. ", "forms": [{"form": "[TaO(C₂H₃O₂)₂(OH)₂(H₂O)]⁻", "spin": "singlet", "shape": "octahedral", "donors": {"carboxyl O of C₂H₃O₂": 2, "OH": 2, "H₂O": 1, "O": 1}, "free_energy_kJ_per_mol": 0}, {"form": "[Ta(C₂H₃O₂)₂(OH)₄]⁻", "spin": "singlet", "shape": "octahedral", "donors": {"carboxyl O of C₂H₃O₂": 2, "OH": 4}, "free_energy_kJ_per_mol": 3}]}, "its_clusters_with_outer_waters": [{"hydrogen_bonds_given_to_the_outer_waters": 2, "hydrogen_bonds_taken_from_them": 7, "ωB97M-V_charge_on_them_e": -0.25, "B3LYP-D4_bonds_to_the_centre_Å": {"carboxyl O of C₂H₃O₂": [2.083, 2.277], "O": [1.788], "OH": [1.956, 1.957], "H₂O": [2.197]}, "ωB97M-V_chemical_potential_less_that_with_no_outer_waters_kJ_per_mol": -10.4}], "the_first_cluster's_B3LYP-D4_atoms_Å": "Ta 0.000 0.000 0.000; O -0.315 3.476 -0.770; C -0.432 3.131 0.419; C -0.680 4.126 1.519; O -0.346 1.893 0.796; H -0.747 5.147 1.124; H 0.137 4.059 2.254; H -1.612 3.863 2.043; O 2.134 0.706 0.369; C 3.109 0.980 -0.423; C 4.467 1.155 0.206; O 2.960 1.119 -1.661; H 4.458 2.075 0.812; H 5.252 1.232 -0.556; H 4.677 0.317 0.887; O 0.122 -0.802 1.779; O 0.847 -1.486 -0.952; O 0.379 1.157 -1.829; O -1.707 -0.322 -0.423; H 1.022 -1.130 2.053; H 1.776 -1.750 -0.710; H 0.110 2.102 -1.637; H 1.386 1.174 -1.941; O -2.334 -1.486 -2.884; H -1.439 -1.716 -3.227; H -2.145 -0.999 -2.049; O 3.269 -2.280 -0.064; H 3.385 -3.235 -0.176; H 3.084 -2.153 0.897; O 0.299 -2.118 -3.589; H 0.569 -1.835 -2.685; H 0.367 -3.098 -3.548; O -0.038 0.892 3.972; H -0.133 0.272 3.212; H -0.181 0.345 4.759; O 2.533 -1.779 2.539; H 2.195 -2.451 3.178; H 2.767 -0.960 3.025; O -2.984 -3.715 -1.350; H -2.823 -2.984 -1.995; H -3.243 -3.237 -0.529; O 0.416 -4.895 -3.085; H 0.212 -4.699 -2.139; H 1.313 -5.261 -3.079; O -0.355 -4.008 -0.565; H -1.299 -3.930 -0.854; H 0.020 -3.108 -0.699; O -0.906 -3.330 2.132; H -0.610 -2.393 2.036; H -0.685 -3.719 1.255; O 2.683 0.963 3.142; H 2.502 0.942 2.176; H 1.790 1.024 3.544; O -3.297 -2.147 0.955; H -2.773 -1.443 0.506; H -2.629 -2.620 1.490; O 1.235 -3.804 3.855; H 0.921 -3.674 4.763; H 0.427 -3.719 3.291"}], "run_times": ["a search by a learned potential (OrbMol-v2, with a cheap continuum), with single points and forces by B3LYP-D4 in C-PCM water in PySCF, 2 runs (26 to 30 atoms): 562 to 583 s each on 16 vCPUs (AMD EPYC, Intel Xeon).", "relaxation of the likeliest forms by B3LYP-D4 in C-PCM water, in PySCF, 3 runs (23 to 27 atoms): 556 to 878 s each on 8 vCPUs (AMD EPYC, Intel Xeon).", "a search by a learned potential (OrbMol-v2, with a cheap continuum), with single points by B3LYP-D4 in C-PCM water in PySCF (3 atoms): 18 s on 8 vCPUs (AMD EPYC).", "relaxation of the likeliest forms by B3LYP-D4 in C-PCM water, in PySCF (3 atoms): 17 s on 4 vCPUs (AMD EPYC).", "vibrations by B3LYP-D4 in C-PCM water, in PySCF (3 atoms): 5 s on 4 vCPUs (AMD EPYC).", "def2-TZVPD single points in PySCF, in four functionals in SMD water, and in ωB97M-V also in C-PCM and a vacuum, 12 runs (3 to 24 atoms): 11 to 1,573 s each on 4 vCPUs (AMD EPYC, Intel Xeon).", "vibrations by B3LYP-D4 in C-PCM water, in PySCF, 5 runs (20 to 24 atoms): 394 to 896 s each on 16 vCPUs (AMD EPYC, Intel Xeon).", "a search for forms with more bound waters by a learned potential (OrbMol-v2, with a cheap continuum), with single points by B3LYP-D4 in C-PCM water in PySCF, 2 runs (26 to 27 atoms): 79 to 146 s each on 8 vCPUs (AMD EPYC).", "a search of outer waters by a learned potential (OrbMol-v2, with a cheap continuum), 4 runs (57 to 60 atoms): 1,186 to 1,254 s each on 32 vCPUs (AMD EPYC).", "relaxation with outer waters by B3LYP-D4 in C-PCM water, in PySCF, 8 runs (57 to 60 atoms): 889 to 1,587 s each on 16 vCPUs (AMD EPYC, Intel Xeon).", "a search of outer waters by a learned potential (OrbMol-v2, with a cheap continuum), with a closed-shell stand-in for the centre, 4 runs (57 to 60 atoms): 1,202 to 1,893 s each on 32 vCPUs (AMD EPYC, Intel Xeon).", "def2-TZVPD single points in PySCF, in three functionals in SMD water, 4 runs (57 to 60 atoms): 866 to 1,332 s each on 32 vCPUs (AMD EPYC, Intel Xeon).", "vibrations with outer waters by B3LYP-D4 in C-PCM water, in PySCF, 6 runs (57 to 59 atoms): 1,784 to 2,758 s each on 32 vCPUs (AMD EPYC, Intel Xeon).", "a search by a learned potential (OrbMol-v2, with a cheap continuum and a closed-shell stand-in for the centre), with single points and forces by B3LYP-D4 in C-PCM water in PySCF (26 atoms): 517 s on 16 vCPUs (Intel Xeon)."]}